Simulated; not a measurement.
{"formula": "Sr2LaZn9", "space_group": "R-3m", "property": "Bader charges", "method": {"name": "r²SCAN, with Bader's analysis of the density", "program": "our DFT code", "known_error": "In our tests on over 100 crystals, our DFT code's and VASP's mean charges of an element differed by 0.01 e in the median, and by about 0.3 e at most, in perchlorates, where our DFT code's match a calculation with all the electrons."}, "notes": ["Sites are numbered by element in the order of the structure's list, and are given only where an element's atoms differ by 0.05 e or more.", "A Bader charge is not an oxidation state: in a salt it's usually smaller, and in an alloy it also counts how the atoms share the space.", "Our own script averages the atoms' charges, and gives any maximum of the density on a bond between two like atoms of a non-metal or metalloid to those atoms.", "Electrons between the atoms, as in an electride, count as an atom's unless the density has a maximum there."], "values": {"mean_charges_e": {"Sr": 1.24, "La": 1.39, "Zn": -0.43}, "charges_of_unlike_sites_e": {"Zn1": -0.59, "Zn2": -0.26, "Zn3": -0.46}, "mean_basin_volumes_Å3": {"Sr": 19.0, "La": 24.0, "Zn": 19.7}}, "structure": {"cell": {"a": 5.603, "c": 26.417}, "sites": [["Sr", "6c", 0, 0, 0.1431], ["La", "3a", 0, 0, 0], ["Zn", "3b", 0, 0, 0.5], ["Zn", "6c", 0, 0, 0.3349], ["Zn", "18h", 0.1652, 0.8348, 0.2544]], "relaxed_in": "r²SCAN", "starting_structure": "a calculated one from the Alexandria database"}, "ground_state": {"method": "r²SCAN", "program": "our DFT code", "energy_above_hull_meV_per_atom": 62, "magnetic_order": "none"}, "run_times": {"this_property": ["Our DFT code, r²SCAN single point with Bader charges (12 atoms, 392 k-points): 27 s on 4 vCPUs (AMD EPYC)."]}}